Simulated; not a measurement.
{"material": "amorphous Nb₅₃La₄₇ oxide", "family": "optical oxide films and glasses", "design": {"base": "Nb", "second": "La", "second_percent": 47, "third": null, "third_percent": 0, "fourth": null, "fourth_percent": 0}, "nominal_atomic_percent": {"La": 15.51, "Nb": 17.49, "O": 67.0}, "method": "One cell of this glass, which learned potentials quenched from the melt and DFT then relaxed. One cell's values scatter about the glass's. Springs kept the hot anions from pairing. So fast a quench leaves more disorder than a real glass has, and the composition may really crystallise or unmix. VASP then calculated the cells in r²SCAN+rVV10 at one k-point, without spin. A cell counts as relaxed if no force is over 0.15 eV/Å. A learned potential proposes how the ions follow a strain or a field, and directions in which it slides are pinned. That can leave one cell's modulus a fifth too high. The moduli are Voigt's averages, an upper bound. Neighbours are counted within 1.32 times the cation's usual distance to its three nearest anions, and their means are over the cations. The mean bond length averages each kind of bond's median. The formation energy is from the elements' crystals and molecules, whose runs had their own cutoff and k-meshes, with no correction. The electrons' responses are plain r²SCAN's. The spectrum is of independent electrons on a finer mesh, with the empty bands raised by HSE06's shift. Tauc's line is fitted where α is 30,000 to 200,000 per cm, and no gap is given where it ends well below the cells' lowest transitions. The index is at 633 nm, from ε∞ in a finite field, with that spectrum's dispersion.", "check_against_measurements": {"summary": "Against measurements on dense films and bulk glasses of oxides and oxynitrides, this method's mean error, and its root-mean-square error in a change, were: density 1% low and 5% (45 cases); Young's modulus 18% low and 21% (29 cases); index 1% high and 3% (34 cases); dielectric constant κ 3% low and 37% (76 cases); Tauc gap 13% low and 23% (31 cases, and 1 with no value). Over amorphous materials of all sorts, they were 1% high and 2% for 50 bond lengths, and 1% high and 13% for 53 coordination numbers. No formation energy or thermal conductivity was compared.", "properties": {"density": {"bar": "met", "least_change_taken_as_resolved": "12%"}, "Young's modulus": {"bar": "missed, with an error in a change of 21% (23% among films), against a bar of 11% and 64% for predicting no change", "least_change_taken_as_resolved": "26%"}, "refractive index": {"bar": "missed, with an error in a change of 4.1% among films, against a bar of 3.5% and 19% for predicting no change", "least_change_taken_as_resolved": "7%"}, "dielectric constant κ": {"bar": "missed, with an error in a change of 37% (45% among films), against a bar of 15% and 90% for predicting no change", "least_change_taken_as_resolved": "57%"}, "Tauc gap": {"bar": "missed, with an error in a change of 23%, against a bar of 9% and 39% for predicting no change", "least_change_taken_as_resolved": "26%"}, "mean bond length": {"bar": "missed, with an error in a change of 2.7% among films, against a bar of 2% and 22% for predicting no change", "least_change_taken_as_resolved": "4%"}, "mean coordination number": {"bar": "missed, with an error in a change of 13% (15% among films), against a bar of 10% and 69% for predicting no change", "least_change_taken_as_resolved": "17%"}}}, "known_limit": "In the comparison with measurements, five of nine films with much La or Zr had a calculated κ of 1.6 to 1.8 times the measured one, though two of LaLuO₃ had a third too little. So a rise in κ that comes from adding either may not be real.", "atoms_in_the_cell": {"La": 16, "Nb": 18, "O": 69}, "density_g_per_cm3": 5.582, "youngs_modulus_gpa": 87.235, "mean_coordination": 6.647, "mean_bond_length_angstrom": 2.256, "formation_energy_ev_per_atom": -3.334, "static_dielectric_constant": 21.437, "refractive_index": 2.116, "tauc_gap_ev": 4.67, "bulk_modulus_gpa": 85.53, "shear_modulus_gpa": 32.795, "electronic_dielectric_constant": 4.308, "hse06_gap_between_levels_at_gamma_ev": 4.673, "failures": [], "structure_from_the_learned_potential": {"cubic_cell_side_angstrom": 11.467, "positions_angstrom": {"La": [[0.415, 1.005, 9.658], [4.382, 1.128, 9.474], [9.162, 3.687, 4.555], [7.928, 5.785, 7.944], [0.462, 8.594, 7.631], [3.962, 6.716, 1.961], [8.731, 10.783, 3.066], [0.868, 9.249, 3.942], [8.251, 1.601, 8.702], [4.653, 7.15, 9.553], [7.803, 6.975, 1.54], [4.433, 0.038, 3.545], [1.129, 5.168, 8.287], [6.43, 10.231, 6.719], [1.854, 5.515, 4.668], [0.737, 1.762, 3.688]], "Nb": [[11.014, 8.761, 0.493], [8.46, 8.972, 9.457], [6.854, 1.233, 0.79], [9.93, 2.07, 1.024], [5.569, 9.591, 0.669], [3.96, 8.152, 5.634], [2.497, 11.36, 6.904], [6.276, 2.269, 5.977], [10.979, 5.634, 2.381], [5.49, 5.019, 4.468], [2.157, 9.405, 10.391], [2.013, 4.356, 0.375], [9.098, 7.668, 5.202], [6.893, 4.316, 11.054], [10.128, 4.262, 10.194], [10.379, 0.247, 6.068], [2.548, 1.268, 0.966], [4.123, 4.366, 7.187]], "O": [[2.329, 0.005, 10.977], [1.989, 7.763, 9.538], [11.002, 11.209, 4.176], [1.486, 8.672, 0.697], [10.608, 8.701, 5.569], [1.034, 6.643, 6.534], [7.777, 10.566, 8.782], [9.162, 5.425, 2.804], [8.398, 3.857, 9.282], [4.581, 3.053, 5.589], [6.127, 5.244, 9.601], [6.109, 6.455, 3.511], [10.227, 5.711, 9.039], [10.605, 6.938, 0.912], [4.32, 3.149, 8.49], [2.181, 0.201, 2.499], [6.076, 11.212, 11.126], [8.635, 8.274, 3.519], [10.759, 2.001, 5.6], [7.858, 2.872, 0.985], [6.138, 0.648, 5.111], [6.241, 2.367, 10.624], [11.261, 3.285, 9.013], [9.753, 2.053, 10.542], [11.467, 9.777, 10.383], [6.767, 3.593, 4.277], [4.056, 9.363, 10.543], [4.24, 11.047, 7.485], [10.544, 3.911, 0.796], [1.543, 5.528, 1.893], [8.082, 2.711, 6.48], [4.375, 1.295, 1.123], [7.729, 8.175, 6.297], [2.344, 4.095, 6.52], [2.205, 1.312, 8.046], [11.428, 4.19, 3.666], [7.084, 7.786, 9.233], [4.303, 9.675, 1.966], [9.728, 1.86, 2.918], [9.676, 8.302, 8.316], [1.889, 10.264, 8.697], [5.046, 9.427, 4.827], [4.014, 4.789, 3.371], [10.697, 9.699, 2.01], [2.837, 7.669, 3.898], [0.561, 10.78, 6.525], [0.737, 5.007, 10.691], [6.089, 5.129, 0.986], [2.458, 9.216, 6.051], [8.593, 0.426, 0.819], [2.332, 2.63, 10.864], [4.13, 6.124, 5.617], [10.191, 0.502, 7.979], [9.143, 5.845, 5.763], [3.445, 5.714, 8.311], [3.466, 5.399, 11.462], [2.04, 2.919, 1.894], [9.068, 8.783, 11.245], [0.143, 1.267, 0.894], [7.116, 9.457, 1.654], [5.618, 7.702, 0.384], [8.667, 11.11, 5.594], [6.155, 1.352, 7.664], [8.477, 5.362, 11.268], [11.441, 6.961, 3.582], [4.85, 8.236, 7.278], [2.646, 0.572, 5.153], [6.042, 4.799, 6.594], [6.542, 0.636, 2.504]]}}, "structure_relaxed_by_dft": {"cubic_cell_side_angstrom": 11.414, "positions_angstrom": {"La": [[0.426, 1.006, 9.623], [4.365, 1.106, 9.444], [9.128, 3.649, 4.559], [7.909, 5.835, 7.901], [0.433, 8.548, 7.616], [3.956, 6.679, 1.934], [8.667, 10.732, 3.064], [0.883, 9.23, 3.948], [8.235, 1.611, 8.659], [4.616, 7.139, 9.491], [7.764, 6.966, 1.516], [4.42, 0.028, 3.537], [1.115, 5.109, 8.211], [6.421, 10.15, 6.709], [1.848, 5.494, 4.625], [0.749, 1.755, 3.708]], "Nb": [[10.953, 8.725, 0.508], [8.422, 8.976, 9.448], [6.802, 1.254, 0.793], [9.879, 2.056, 1.039], [5.524, 9.554, 0.662], [3.964, 8.097, 5.592], [2.482, 11.287, 6.883], [6.252, 2.238, 5.962], [10.909, 5.605, 2.377], [5.479, 4.963, 4.427], [2.143, 9.379, 10.355], [1.987, 4.349, 0.37], [9.09, 7.587, 5.136], [6.854, 4.312, 10.971], [10.084, 4.271, 10.152], [10.324, 0.216, 6.049], [2.533, 1.271, 0.975], [4.115, 4.335, 7.14]], "O": [[2.337, 0.009, 10.918], [2.004, 7.75, 9.459], [10.934, 11.176, 4.152], [1.493, 8.623, 0.684], [10.533, 8.684, 5.555], [1.009, 6.609, 6.494], [7.75, 10.564, 8.748], [9.101, 5.419, 2.829], [8.35, 3.87, 9.234], [4.564, 3.027, 5.524], [6.094, 5.256, 9.528], [6.089, 6.428, 3.498], [10.196, 5.717, 8.981], [10.549, 6.893, 0.913], [4.315, 3.126, 8.449], [2.178, 0.188, 2.49], [6.065, 11.17, 11.068], [8.598, 8.235, 3.474], [10.712, 1.983, 5.617], [7.824, 2.883, 0.977], [6.129, 0.616, 5.095], [6.211, 2.384, 10.563], [11.167, 3.272, 8.933], [9.711, 2.067, 10.509], [11.388, 9.746, 10.343], [6.747, 3.533, 4.237], [4.043, 9.351, 10.476], [4.222, 10.968, 7.48], [10.508, 3.912, 0.828], [1.537, 5.524, 1.887], [8.068, 2.647, 6.452], [4.376, 1.311, 1.096], [7.718, 8.072, 6.243], [2.335, 4.046, 6.46], [2.183, 1.319, 7.987], [11.383, 4.162, 3.666], [7.024, 7.822, 9.198], [4.252, 9.619, 1.958], [9.655, 1.856, 2.925], [9.599, 8.253, 8.293], [1.814, 10.251, 8.651], [5.046, 9.38, 4.787], [3.996, 4.743, 3.33], [10.65, 9.658, 2.029], [2.836, 7.645, 3.879], [0.572, 10.69, 6.438], [0.702, 5.004, 10.632], [6.045, 5.117, 0.964], [2.476, 9.149, 6.065], [8.548, 0.437, 0.817], [2.271, 2.619, 10.807], [4.127, 6.069, 5.593], [10.168, 0.434, 7.961], [9.139, 5.773, 5.757], [3.418, 5.668, 8.261], [3.441, 5.374, 11.377], [2.05, 2.921, 1.902], [9.018, 8.744, 11.242], [0.151, 1.256, 0.921], [7.067, 9.426, 1.656], [5.578, 7.671, 0.363], [8.611, 11.015, 5.578], [6.133, 1.333, 7.644], [8.45, 5.359, 11.205], [11.356, 6.942, 3.596], [4.875, 8.173, 7.229], [2.628, 0.55, 5.121], [6.047, 4.742, 6.548], [6.509, 0.661, 2.516]]}}, "run_times": ["melt and quench on the learned potential PET-MAD-S 1.6 (with VASP's single points, to correct its pressure), 6 runs (97 to 103 atoms): 6,158 to 10,362 s each on 4 vCPUs (AMD EPYC, Intel Xeon).", "r²SCAN+rVV10 relaxation in VASP, 6 runs (97 to 103 atoms): 708 to 4,243 s each on 16 vCPUs (AMD EPYC, Intel Xeon).", "r²SCAN response to a field in VASP, 4 runs (97 to 103 atoms): 2,148 to 6,552 s each on 16 vCPUs (AMD EPYC, Intel Xeon).", "r²SCAN+rVV10 force constants in VASP, 4 runs (97 to 103 atoms): 773 to 2,411 s each on 16 vCPUs (AMD EPYC, Intel Xeon).", "r²SCAN+rVV10 elastic constants in VASP, 6 runs (97 to 103 atoms): 1,531 to 2,876 s each on 16 vCPUs (AMD EPYC, Intel Xeon).", "HSE06 levels in VASP, 4 runs (97 to 103 atoms): 350 to 638 s each on 16 vCPUs (AMD EPYC).", "r²SCAN optical spectrum in VASP, 4 runs (97 to 103 atoms): 831 to 1,897 s each on 16 vCPUs (AMD EPYC, Intel Xeon).", "r²SCAN response to a field in VASP (again, by damped steps, as the Born charges had missed their sum rule) (103 atoms): 3,616 s on 16 vCPUs (Intel Xeon)."]}